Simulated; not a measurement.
{"formula": "BaCoTeO5", "space_group": "C2/c", "property": "effective masses", "method": {"name": "r²SCAN+U without spin–orbit coupling or phonons, as the bare bands' conductivity masses, averaged over each edge's carriers at 300 K", "program": "The DFT code and BoltzTraP2 26.3.1"}, "notes": ["A carrier's mass is the harmonic mean over directions.", "The distance to the next band is the least at one k-point, among the states within 0.1 eV of the edge.", "The moments are held in their order, which a real crystal may have lost at 300 K. Another order, even of nearly the same energy, can halve or double a heavy mass.", "Values are capped at 50 mₑ. A heavier mass is only rough, and the interpolation's noise can make it far too light.", "These masses can depend strongly on the U, and with the same U two codes differed by a quarter in one of our tests. Real carriers in such a crystal may hop as small polarons, which are left out.", "The remaining notes are on the crystal's structure and ground state.", "In our tests on oxides, the gap in r²SCAN with a U missed measured ones by 0.5 eV on average, and was about as often too wide as too narrow.", "r²SCAN+U can choose the wrong magnetic order, or give one to a crystal that really has none."], "caution": "Some of these results are doubtful; see the notes after them.", "values": {"electron_mass_mₑ": 0.51, "electron_masses_by_direction_mₑ": {"at 11° from [10−1]": 0.49, "along b": 0.51, "at 15° from [101]": 0.52}, "electron_density_of_states_mass_mₑ": 0.49, "effective_density_of_conduction_states_at_300_K_per_cm3": 8.6e+18, "distance_to_the_next_conduction_band_of_its_spin_eV": 1.09, "hole_mass_mₑ": 13, "hole_masses_by_direction_mₑ": {"at 4° from the normal to the bc plane": 6.6, "along b": 14, "at 4° from c": "over 50"}, "hole_density_of_states_mass_mₑ": 11, "effective_density_of_valence_states_at_300_K_per_cm3": 8.8e+20, "distance_to_the_next_valence_band_of_its_spin_eV": 0.0}, "structure": {"cell": {"a": 6.959, "b": 9.649, "c": 7.454, "beta": 112.23}, "sites": [["Ba", "4e", 0, 0.3367, 0.25], ["Co", "4e", 0, 0.6924, 0.25], ["Te", "4a", 0, 0, 0], ["O", "4e", 0, 0.0605, 0.25], ["O", "8f", 0.0912, 0.1843, 0.5873], ["O", "8f", 0.2154, 0.4389, 0.9225]], "relaxed_in": "r²SCAN+U (U = 2.3 eV on Co)", "starting_structure": "a calculated one from the Alexandria database"}, "ground_state": {"method": "r²SCAN+U", "program": "dft", "energy_above_hull_meV_per_atom": 32, "magnetic_order": "antiferromagnetic"}, "notes_on_the_results": {"notes": ["Holes: 6.59 mₑ at 4° from the normal to the bc plane, 14.4 along b and 57 at 4° from c, with a harmonic mean of 12.6. Their density-of-states mass, with all bands and valleys, is 10.7 mₑ. At the edge's own wavevector, the next band of its spin lies 0.17 eV lower. Among the states within 0.1 eV of the edge, that vertical distance falls to zero.", "The magnetic cell is twice as large as the crystal's primitive cell. That folds the bands, so the next band can be the same one, brought from another wavevector."], "on_the_method": {"known_error": "We have no test on magnets or on bands as narrow as its holes', whose masses depend strongly on the functional and the U, and whose real carriers often hop as small polarons."}}, "run_times": {"this_property": ["r²SCAN+U single point with band energies, 5 runs (32 atoms, 90 k-points, spin-polarised): from 45 s (bands at 40 k-points) to 2.1 min (bands at 320 k-points) on 16 vCPUs (AMD EPYC), summing to 8.4 min.", "BoltzTraP2, band interpolation and Boltzmann transport (32 atoms, 10 bands, 425 irreducible k-points): 5 s on 4 vCPUs (AMD EPYC).", "Together these used 2.2 vCPU-hours."]}}